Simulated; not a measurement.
{"formula": "C38H12F10N4", "space_group": "P-1", "property": "spin–orbit splittings at the band edges", "method": {"name": "r²SCAN with spin–orbit coupling", "program": "dft", "known_error": "In our tests on 11 semiconductors with no atom heavier than tellurium, r²SCAN's split-off energies were typically 5% under the measured ones (in Carrier and Wei, arXiv:cond-mat/0403409), while its gaps are usually too narrow, and its spin splittings have had only one test against measurement (Sakano et al., arXiv:1205.3005)."}, "notes": ["The bands, and so the gap, were made self-consistent with spin–orbit coupling, with no atom moved.", "The crystal has an inversion, which with time reversal keeps every level twofold, so no band's spins are split.", "Coordinates of k are in the reciprocal axes of the conventional cell."], "caution": "The crystal's structure or ground state is in some doubt; see the notes after the results.", "structure": {"cell": {"a": 6.646, "b": 8.174, "c": 13.058, "alpha": 81.39, "beta": 75.68, "gamma": 84.1}, "sites": [["C", "2i", -0.0026, 0.2204, 0.1872], ["C", "2i", 0.0087, 0.655, 0.3325], ["C", "2i", 0.0119, 0.7642, 0.4921], ["C", "2i", 0.0341, 0.3105, 0.0857], ["C", "2i", 0.0661, 0.0541, 0.2029], ["C", "2i", 0.0911, 0.3147, 0.5649], ["C", "2i", 0.1381, 0.236, 0.9964], ["C", "2i", 0.1748, 0.9781, 0.1149], ["C", "2i", 0.2071, 0.0702, 0.0119], ["C", "2i", 0.2098, 0.7008, 0.285], ["C", "2i", 0.2146, 0.8077, 0.4479], ["C", "2i", 0.2746, 0.8147, 0.0975], ["C", "2i", 0.3029, 0.6814, 0.171], ["C", "2i", 0.3116, 0.7747, 0.3453], ["C", "2i", 0.3495, 0.8286, 0.9822], ["C", "2i", 0.4046, 0.525, 0.1513], ["C", "2i", 0.4246, 0.3949, 0.2342], ["C", "2i", 0.4873, 0.7421, 0.8108], ["C", "2i", 0.4906, 0.4609, 0.0526], ["H", "2i", 0.0212, 0.56, 0.9225], ["H", "2i", 0.0324, -0.011, 0.2829], ["H", "2i", 0.0863, 0.7189, 0.7451], ["H", "2i", 0.167, 0.3029, 0.9164], ["H", "2i", 0.3763, 0.4028, 0.3184], ["H", "2i", 0.4464, 0.8658, 0.7775], ["N", "2i", 0.3129, 0.9757, 0.933], ["N", "2i", 0.4464, 0.705, 0.9204], ["F", "2i", 0.0843, 0.2019, 0.4105], ["F", "2i", 0.0957, 0.4167, 0.7219], ["F", "2i", 0.2841, 0.3598, 0.5209], ["F", "2i", 0.3115, 0.8837, 0.5034], ["F", "2i", 0.504, 0.8216, 0.3036]], "relaxed_in": "r²SCAN+rVV10", "starting_structure": "a measured one from the Crystallography Open Database"}, "values": {"r²SCAN_gap_without_the_coupling_eV": 1.53, "r²SCAN_gap_with_the_coupling_eV": 1.53, "valence_top_at": "zone-boundary point k = (0, 0.5, 0.5)", "conduction_bottom_at": "near k = (0.38, 0.25, 0.33)", "valence_spin_splitting_meV": 0, "valence_spin_splitting_coefficient_α_eV_Å": 0, "conduction_spin_splitting_meV": 0, "conduction_spin_splitting_coefficient_α_eV_Å": 0}, "ground_state": {"method": "r²SCAN+rVV10", "program": "dft", "energy_above_hull_meV_per_atom": 354, "magnetic_order": "none"}, "notes_on_the_results": {"notes": ["Without the coupling, neither edge is a threefold level that lies clear of the other bands, so no split-off energy is given.", "The remaining notes are on the crystal's structure and ground state.", "Its volume ends 5% smaller than in the measured structure from which it began. The calculation leaves out thermal and zero-point expansion.", "In our tests on crystals of molecules, so narrow a gap in r²SCAN+rVV10 was typically 25 to 40% narrower than HSE06's, which may itself be too narrow."]}, "run_times": {"this_property": ["r²SCAN single point, 2 runs (64 atoms): 10 s (18 k-points) and 23 s (72 k-points) on 16 vCPUs (AMD EPYC).", "r²SCAN single point with band energies, 3 runs (64 atoms, 18 k-points): from 24 s (bands at 60 k-points) to 54 s (bands at 89 k-points) on 16 vCPUs (AMD EPYC), summing to 1.8 min.", "r²SCAN+SOC single point with band energies (64 atoms, 18 k-points, with a search for the band edges over many further k-points): 61 s on 16 vCPUs (AMD EPYC).", "Together these used 53 vCPU-minutes."]}}